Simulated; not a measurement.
{"formula": "TaCoIr2", "space_group": "P4/mmm", "property": "optical response and colour of a metal", "method": {"name": "r²SCAN", "program": "dft", "known_error": "In our tests on 21 metals, its reflectance near 633 nm missed the measured one by 4 percentage points in the median, but by 19 to 28 in copper, TiN and AuAl₂, and in an earlier test by 38 in VN."}, "notes": ["The spectrum is that of independent particles, without local fields or spin–orbit coupling. The free electrons' damping isn't calculated, but taken as 0.1 eV. The transitions between bands are smeared by 0.1 eV, and their lifetimes, which would smooth peaks and dips, are left out.", "A reflectance is a flat surface's at normal incidence, and the colour is that of its mirror reflection in daylight. They and ε are means over polarisations. The film is free-standing and has that mean ε, and the sunlight is AM1.5G. The sphere is far smaller than the wavelength, and a value for a range is a mean over photon energy.", "These are the figures of the magnetic order that is given, and can change much with that order. The plasma energy and colour can be far off if the moments are false.", "The lowest plasmon is taken as the first energy at which ε₁ rises through zero with an ε₂ under 2, or under 5 if that zero is sharp. The strongest peak of energy loss can lie far higher. Over 8 eV ε₁ often grazes zero, so the plasmon can be many eV wide, and another zero could have counted. Its energy hasn't been tested against measurement.", "The remaining notes are on the crystal's structure and ground state.", "r²SCAN puts the magnetic metals Cr, Fe and Co too low in energy beside many of their compounds, so one that has been made can seem unstable, most of all where that element is among its competing phases."], "caution": "The crystal's structure or ground state is in some doubt; see the notes after the results.", "structure": {"cell": {"a": 3.882, "c": 3.739}, "sites": [["Ta", "1a", 0, 0, 0], ["Co", "1c", 0.5, 0.5, 0], ["Ir", "2e", 0, 0.5, 0.5]], "relaxed_in": "r²SCAN", "starting_structure": "a calculated one from the Alexandria database"}, "values": {"unscreened_plasma_energy_of_free_electrons_eV": 4.16, "least_unscreened_plasma_energy_over_polarisations_eV": 3.94, "polarisation_of_plasmon_and_onset": "along c", "lowest_plasmon_eV": 15.69, "interband_onset_eV": null, "reflectance_percent": {"450 nm": 60, "550 nm": 55, "633 nm": 54, "650 nm": 54}, "permittivity_at_633_nm": {"ε1": 16, "ε2": 28}, "interband_ε2": {"0.5 eV": 50, "0.75 eV": 57, "1 eV": 40, "1.25 eV": 27, "1.5 eV": 25, "2 eV": 28, "3 eV": 35, "5 eV": 11}, "colour_CIELAB": {"L*": 79, "a*": 1, "b*": -4, "C*": 4}, "sunlight_absorbed_by_an_opaque_piece_percent": 42, "daylight_through_a_10_nm_film_percent": 14, "width_of_hyperbolic_range_eV": 0.0, "absorption_of_a_small_sphere_in_water_um2_per_um3": {"400 to 700 nm": 6.5, "700 to 1350 nm": 4.1}, "mean_interband_ε2_from_800_to_2500_nm": 40}, "ground_state": {"method": "r²SCAN", "program": "dft", "energy_above_hull_meV_per_atom": 5, "magnetic_order": "antiferromagnetic"}, "notes_on_the_results": {"notes": ["The free electrons' plasma energy is 4.16 eV (3.9 across c and 4.6 along c). The plasmon is given for light polarised along c, where the crystal conducts best. That polarisation's ε₁ first rises through zero at 0.62 eV, but with an ε₂ of 52 that is too damped to count as a plasmon. The lowest zero that is sharp, or has little loss, is the plasmon at 15.69 eV.", "Up to 8 eV, the mean ε₂ of the transitions between bands has a local peak of 36 at 2.8 eV. For light polarised along c, the ε₂ of the transitions between bands is already over 1 at 0.3 eV, the lowest energy that is looked at, so no onset is given. A clear window, in which it stays under 1 just above the plasmon, is looked for only where the plasmon lies under 5 eV.", "At 633 nm, depending on the polarisation, it reflects 53% across c and 56% along c, a contrast of 3 points.", "The absorption of a small sphere of it in water has no strong, clear peak between 0.5 and 5 eV, but rises to 44 μm² per μm³ by 5 eV. The sphere's plasmon needs ε₁ near −3.5 and a small ε₂.", "From 0.72 eV to 1.16 eV, ε₁ is negative for one polarisation and positive for another, and that is the widest of several such stretches. But to count as hyperbolic it has to be larger in size than ε₂ in both, and no such range is 0.05 eV wide. Within that stretch it comes nearest at 1.11 eV, where ε is −3.0 + 31i across c and 3.5 + 36i along c.", "The remaining notes are on the crystal's structure and ground state.", "Only some starts reach its moments, and DFT often gives such a metal moments that the real one lacks, so this one's may not be real."]}, "run_times": {"this_property": ["r²SCAN single point with independent-particle optics (8 atoms, 784 k-points, 392-point k-mesh for the optics, 142 bands, k·p interpolation between the k-points, spin-polarised): 3.4 min on 4 vCPUs (AMD EPYC)."]}}